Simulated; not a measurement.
{"formula": "LiB13C2", "space_group": "Imma", "property": "point defect", "of": {"defect": "P on C's site"}, "method": {"name": "DD-RSH-CAM supercell at one k-point, with the atoms held where r²SCAN left them after a search in PBEsol, and corrected for its size", "program": "VASP 6.6.1, with our DFT code for the band gap and the permittivities, and pydefect 0.10.1 for the correction", "known_error": "Seventeen donors' levels were 0.19 eV from measured ones on average, but the six deeper than 0.1 eV were 0.4 off and the worst 1.7."}, "notes": ["Charges from +1 to −1 were calculated, in a supercell of 128 atoms whose images lie 9.8 Å apart. There, at one mean-value k-point, away from Γ, VASP relaxed twelve defect structures with PBEsol, and then, with r²SCAN, the best at each charge that the defect held. A relaxation stops, often at its first step in the second functional, once it is predicted to gain under 4 meV more in the first or 8 meV in the second, and that gain is counted. One that runs out of steps may have up to 50 meV left. The size correction (after Kumagai and Oba) uses a static permittivity of 9.3 to 19.3 by axis.", "VASP then ran DD-RSH-CAM on four of the defect's structures and on the perfect cell, with the atoms held. Those are the states that were stable in r²SCAN or might become so, and the hybrid hasn't tested any other charge. The valence-band top is the perfect cell's highest level, moved by r²SCAN's step from its k-point to the true top, and the gap of 3.6 eV is DD-RSH-CAM's by our DFT code. DD-RSH-CAM's share of exact exchange falls from 100% at short range to 15% at long range, which is the inverse of the crystal's electronic permittivity, and is half way between at 0.3 Å.", "Only the nearest neighbours are listed, so longer bonds may be left out.", "The remaining notes are on the crystal's structure and ground state.", "The gap in r²SCAN is typically 20 to 30% too narrow, by our tests."], "caution": "Some of these results are doubtful; see the notes after them.", "structure": {"cell": {"a": 5.664, "b": 10.81, "c": 8.028}, "sites": [["Li", "4e", 0, 0.25, 0.1962], ["B", "4e", 0, 0.25, 0.8641], ["B", "8h", 0, 0.0738, 0.6772], ["B", "8h", 0, 0.1667, 0.4878], ["B", "16j", 0.1604, 0.0689, 0.3408], ["B", "16j", 0.2469, 0.0717, 0.9485], ["C", "8h", 0, 0.1193, 0.8704]], "relaxed_in": "r²SCAN", "starting_structure": "a calculated one from the Materials Project"}, "values": {"host_band_gap_eV": 3.62, "stable_charges": [1, 0, -1], "transition_levels": [{"charges": "+1/0", "above_valence_band_eV": 1.47, "below_conduction_band_eV": 2.16}, {"charges": "0/-1", "above_valence_band_eV": 1.67, "below_conduction_band_eV": 1.95}]}, "ground_state": {"method": "r²SCAN", "program": "our DFT code", "energy_above_hull_meV_per_atom": 0, "magnetic_order": "none"}, "notes_on_the_results": {"notes": ["As the Fermi level rises through the gap, the defect's charge goes from +1 to 0, then −1. (+1/0) lies 1.47 eV above the valence-band top and 2.16 eV below the conduction-band bottom. (0/−1) lies 1.67 eV above the valence-band top and 1.95 eV below the conduction-band bottom.", "Counting from the valence-band top, the study from r²SCAN's energies, in HSE06's gap of 3.4 eV, has (+1/0) at 1.46 eV; (0/−1) at 1.69 eV. That puts (+1/0) 1.93 eV and (0/−1) 1.70 eV below HSE06's conduction-band bottom.", "At a charge of +1, it has 4 B at 1.79 to 1.87 Å, where C had 4 B at 1.41 to 1.63 Å, and one B atom has moved 0.8 Å away from the defect's site. At a charge of 0, with one unpaired electron and 53% of the atoms' spin on one C and one P, it has 4 B at 1.82 to 1.89 Å, where C had 4 B at 1.41 to 1.63 Å, and one B atom has moved 1.1 Å away from the defect's site. At a charge of −1, it has 4 B at 1.80 to 1.83 Å, where C had 4 B at 1.41 to 1.63 Å, and one Li atom has moved 1.0 Å off its site.", "The charge 0 is stable by only 0.10 eV, which is within this method's error, so it may not be stable at all."]}, "run_times": {"this_property": ["Our DFT code, r²SCAN DFPT permittivity and Born charges with their ground state (32 atoms, 45 k-points, further k-points of its own for the field's response): 11 s on 16 vCPUs (AMD EPYC).", "Our DFT code, RPA@r²SCAN dielectric matrix at one q-point with its ground state (32 atoms, 3 k-points, 1,025 empty bands, 150 eV screening cutoff): 19 s on 16 vCPUs (AMD EPYC).", "Our DFT code, DD-RSH-CAM single point (32 atoms, 45 k-points): 60 s on 16 vCPUs (AMD EPYC).", "Our DFT code, DD-RSH-CAM's screened stand-in single point with band energies (32 atoms, 45 k-points, bands at 4 k-points): 1.7 min on 16 vCPUs (AMD EPYC).", "Our DFT code, r²SCAN single point (32 atoms, 45 k-points): 7 s on 4 vCPUs (Intel Xeon).", "Our DFT code, HSE06 single point with band energies (32 atoms, 45 k-points, bands at 4 k-points): 1.7 min on 16 vCPUs (AMD EPYC).", "Our DFT code, r²SCAN single point with band energies (32 atoms, 75 k-points, bands at 4 k-points): 9 s on 4 vCPUs (Intel Xeon).", "Our DFT code, r²SCAN DFPT Γ-point phonons, permittivity and Born charges with their ground state (32 atoms, 45 k-points, further k-points of its own for the field's response): 51 s on 16 vCPUs (AMD EPYC).", "Our DFT code, r²SCAN DFPT Γ-point phonons with their ground state (32 atoms, 160 k-points): 94 s on 16 vCPUs (AMD EPYC).", "pydefect, finite-size charge corrections, 37 runs: 2 to 8 s each on 4 vCPUs, summing to 2.4 min.", "Its runs, timed or not, include those on the perfect crystal, and the semilocal search for the defect's structures."]}}